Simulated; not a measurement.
{"formula": "Ba3CaTe4", "space_group": "P2/c", "property": "band gap under pressure", "method": {"name": "r²SCAN+rVV10, from cells of slightly less and more volume with the shape and atoms relaxed, at 0 K", "program": "dft", "known_error": "In our tests of r²SCAN on nine mostly stiff crystals without moments, the gap's dE/d ln V was on average 1.0 eV from the measured one and its dE/dP 7 meV per GPa, though a soft crystal's error per GPa can be many times that."}, "notes": ["The slopes leave out spin–orbit coupling, which can change them.", "The remaining notes are on the crystal's structure and ground state.", "The gap in r²SCAN+rVV10 is typically 20 to 30% too narrow, by our tests.", "With spin–orbit coupling a gap in r²SCAN+rVV10 is usually too narrow, so it needn't be nearer the real one than the gap without."], "structure": {"cell": {"a": 8.405, "b": 9.714, "c": 8.397, "beta": 109.51}, "sites": [["Ba", "2e", 0, 0.1229, 0.25], ["Ba", "2e", 0, 0.6278, 0.25], ["Ba", "2f", 0.5, 0.3727, 0.25], ["Ca", "2f", 0.5, 0.8784, 0.25], ["Te", "4g", 0.2574, 0.3654, 0.51], ["Te", "4g", 0.2686, 0.1156, 0.9981]], "relaxed_in": "r²SCAN+rVV10", "starting_structure": "a calculated one from the Alexandria database"}, "values": {"gap_slope_with_pressure_meV_per_GPa": -63.8, "gap_slope_with_log_volume_eV": 2.18, "least_direct_gap_slope_with_log_volume_eV": 2.18, "hydrostatic_bulk_modulus_GPa": 34.2}, "ground_state": {"method": "r²SCAN+rVV10", "program": "dft", "energy_above_hull_meV_per_atom": 31, "band_gap_eV": 1.87, "band_gap_with_spin_orbit_eV": 1.6, "magnetic_order": "none"}, "notes_on_the_results": {"notes": ["With 2% less and more volume (steps of 0.02 in ln V), and the shape and atoms relaxed, the pressure changes by +0.71 and −0.65 GPa, which is a bulk modulus of 34.2 GPa. Each 1% of volume changes a by 0.33%, b by 0.34% and c by 0.33%, and the angles too.", "The r²SCAN+rVV10 gap changes by −45 meV when squeezed and by +42 meV when stretched, so dE/d ln V is 2.18 eV and dE/dP is −63.8 meV per GPa.", "The gap stays direct, so the least direct gap has nearly the same slope."]}, "run_times": {"this_property": ["r²SCAN+rVV10 relaxation in a fixed cell, 7 runs (16 atoms, 60 k-points): from 22 s to 38 s (both of those: 3 steps) on 16 vCPUs, summing to 3.5 min.", "r²SCAN+rVV10 single point with band energies, 3 runs (16 atoms, 16 k-points, bands at 56 k-points): 25 to 35 s each on 16 vCPUs (Intel Xeon), summing to 90 s.", "Together these used 79 vCPU-minutes."]}}